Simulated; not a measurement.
{"formula": "YZr7", "space_group": "Fm-3m", "property": "plasma frequency and Fermi velocity", "method": {"name": "r²SCAN", "program": "The DFT code and BoltzTraP2 26.3.1", "known_error": "In our tests on 28 metals, its plasma frequencies missed the measured ones by 13% in the median and were mostly too high, most of all in the magnets Fe and FeSn, at 1.7 and 2.6 times the measured."}, "notes": ["BoltzTraP2 interpolated the bands from 104 irreducible k-points. The sums over the Fermi surface are at 300 K, without spin–orbit coupling. The plasma frequency is Drude's, unscreened. All electrons are taken to have one mean free path λ, which isn't calculated. Correlations that make electrons heavier are left out."], "structure": {"cell": {"a": 9.176}, "sites": [["Y", "4a", 0, 0, 0], ["Zr", "4b", 0.5, 0.5, 0.5], ["Zr", "24d", 0, 0.25, 0.25]], "relaxed_in": "r²SCAN", "starting_structure": "a calculated one from the Alexandria database"}, "values": {"plasma_frequency_eV": 5.57, "rms_fermi_velocity_1e5_m_per_s": 4.4, "resistivity_times_mean_free_path_1e-16_ohm_m2": 7.35}, "ground_state": {"method": "r²SCAN", "program": "dft", "energy_above_hull_meV_per_atom": 125, "magnetic_order": "none"}, "notes_on_the_results": {"notes": ["On their own k-mesh, these sums have 1.48 states per eV and atom at the Fermi level."]}, "run_times": {"this_property": ["r²SCAN single point with band energies, 3 runs (8 atoms, 6×6×6 k-mesh): from 9 s (bands at 20 k-points) to 15 s (bands at 104 k-points) on 4 vCPUs (AMD EPYC), summing to 35 s.", "r²SCAN single point with band energies, 2 runs (8 atoms, 6×6×6 k-mesh, bands at 320 k-points): 11 to 12 s each on 16 vCPUs (AMD EPYC).", "BoltzTraP2, band interpolation and Boltzmann transport, 3 runs (8 atoms): from 6 s (11 bands, 20 irreducible k-points) to 8 s (12 bands, 47 irreducible k-points) on 4 vCPUs (AMD EPYC), summing to 20 s.", "Together these used 9.8 vCPU-minutes."]}}